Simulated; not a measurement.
{"material": "amorphous SiO₂/largely crystalline HfO₂ with an oxide layer of 75% Ta and 25% Ga", "family": "dipole layers between amorphous silica and largely crystalline hafnia", "design": {"dopant": "Ga", "codopant": "Ta", "share": 75}, "added_cations_1e14_per_cm2": {"Ga": 1.81, "Ta": 5.44}, "method": "Learned potentials made this structure. NEP89 quenched the two films, and PET-MAD relaxed them, and then, with every mass set to 25 u, melted the middle of the stack at 5000 K, held it at 3200 K for 4.5 ps, cooled it to 1400 K in 9 ps and then to 100 K, and relaxed it. r²SCAN at 500 eV (PAW, Γ point, dipole correction) then relaxed it for up to 12 steps, towards 0.12 eV/Å. Atoms tagged 0 stayed where the potentials put them, and those tagged 2 moved as one body. The undoped stacks' and crystalline oxides' values were calculated beforehand in the DFT code, with the same PAW files. A threshold shift is the vacuum step of a blank, which is the same stack with a layer of HfO₂, less this stack's.", "check_against_measurements": "This method missed its check: for six elements, differences between mean shifts were 0.32 V off, where 0.25 was allowed and predicting no change gives 0.44. That supports a large change's direction, and not its size. The other quantities are unchecked. No measured shift was compared for Ga.", "limits": "There is no silicon channel, gate metal or fixed charge, and the layer was put at the interface by hand. The potentials have no explicit long-range electrostatics. PET-MAD's energies favour large dipoles more than r²SCAN's do, so it probably exaggerates differences between layers. The slab's free faces can set its gap. The melt's height is fixed by an assumed volume for each oxide, which the added thickness mostly repeats.", "note": "This is one small glass. Its step scatters from glass to glass by 0.6 to 1.2 V, depending on the layer, so only the mean of many is a prediction. A state's shares are as the DFT code divides it among the atoms, and another division would give other shares.", "zero_of_the_shifts": "The blank only adds HfO₂ to HfO₂, which should shift nothing, yet its vacuum step lies 0.26 ± 0.05 V from that of the stack with no layer, for an unknown cause. So the zero of these shifts is unsure by about that much, and those from the blank were mostly more negative than the measured ones. This layer's mean shift is negative from the blank and positive from the stack with no layer, so the calculation doesn't show which way it moves a threshold.", "threshold_shift_of_all_cells_V": {"mean": -0.124, "standard_error": 0.075, "cells": 127, "mean_from_the_stack_with_no_layer": 0.145}, "r2SCAN": {"vacuum_step_hafnia_less_silica_eV": -2.0, "slab_gap_eV": 4.079, "highest_filled_state_shares": {"O": 0.94, "Si": 0.0, "Hf": 0.04, "Ta": 0.01, "Ga": 0.0}, "lowest_empty_state_shares": {"O": 0.37, "Si": 0.0, "Hf": 0.27, "Ta": 0.36, "Ga": 0.0}, "threshold_shift_V": 0.143, "largest_force_left_eV_per_angstrom": 0.086, "dopants": {"Ga": {"effective_coordination_number": 3.95, "oxygen_bond_angstrom": 1.853, "share_of_its_oxygens_on_Si": 0.29, "share_of_its_oxygens_on_Hf": 0.57}, "Ta": {"effective_coordination_number": 4.98, "oxygen_bond_angstrom": 1.934, "share_of_its_oxygens_on_Si": 0.11, "share_of_its_oxygens_on_Hf": 0.74}}, "Si_O_Si_bridges": 45, "oxygens_on_one_Si": 6, "O_O_bonds": 0}, "structure_from_the_learned_potentials": {"cell_angstrom": [10.5, 10.5, 29.0], "elements": "O O Si O Si O O O O O Si Si O O O O O O O Si O O Si O O O O O Si O O O O Si O Si O Si O O Si O O O Si O O O Si O Si Si Si Si Si O O O O O O O O O Si Si Si Si O Si O Si Hf O O O Hf Hf O O O O O O Hf Hf O O O O O O O O O O O O O O O Hf Hf O O Hf Hf O O Hf Hf O O O Hf O O Hf Hf Hf O Hf O O O O O Hf O O Hf Hf O Hf O O O O Hf Hf O O Hf Hf Ta O Ta O O O O O O Ta O Ta O Ga O O O O Ta O Ta O O O O Ga", "tags": "00010011011110000011101100110101000001010110010010111111110011111000000011221221212122212111122122222211211112222122112211212112221121111212111211111111111111111111111111", "positions_angstrom": [[3.497, 2.172, 6.119], [4.709, 10.22, 8.446], [0.591, 2.062, 8.481], [7.381, 2.55, 9.211], [2.102, 1.363, 6.129], [1.678, 7.81, 5.021], [0.669, 2.036, 10.053], [4.271, 3.409, 12.906], [9.574, 1.588, 8.137], [8.834, 0.573, 10.327], [6.058, 3.449, 9.025], [1.443, 5.373, 10.982], [5.376, 3.993, 10.38], [1.025, 2.388, 5.464], [9.637, 4.157, 6.212], [4.038, 8.484, 5.673], [7.383, 0.137, 8.088], [5.687, 0.768, 6.279], [4.983, 7.166, 10.615], [4.934, 2.922, 11.533], [0.292, 5.812, 9.875], [10.448, 8.305, 8.754], [4.679, 0.322, 10.005], [4.857, 4.718, 15.428], [1.365, 6.654, 7.402], [8.922, 6.267, 7.832], [8.666, 7.158, 10.391], [2.393, 7.938, 9.646], [2.509, 8.99, 5.779], [9.592, 9.106, 11.948], [2.26, 10.498, 5.254], [4.161, 1.745, 10.702], [4.19, 7.248, 8.05], [8.236, 1.189, 8.956], [9.948, 6.637, 5.486], [6.011, 10.142, 7.42], [7.526, 5.428, 5.792], [3.701, 6.956, 9.642], [5.747, 3.474, 6.194], [10.269, 9.877, 18.242], [4.978, 2.168, 6.733], [1.153, 6.137, 12.408], [1.388, 3.818, 11.526], [4.911, 2.234, 8.376], [9.001, 5.64, 6.341], [7.027, 8.207, 12.04], [5.216, 6.1, 6.154], [1.629, 1.094, 7.678], [4.06, 9.823, 12.54], [0.963, 3.523, 7.841], [5.576, 7.417, 12.136], [9.694, 6.851, 9.184], [6.564, 0.73, 12.108], [0.265, 2.628, 11.504], [8.611, 7.774, 11.909], [2.914, 5.613, 10.256], [5.88, 6.203, 13.108], [5.355, 0.173, 13.012], [6.573, 4.87, 8.247], [2.074, 9.091, 7.332], [8.015, 0.471, 12.744], [6.225, 0.211, 10.58], [2.84, 10.444, 13.423], [6.042, 1.864, 15.23], [9.335, 0.192, 11.816], [6.244, 4.941, 6.64], [4.938, 7.596, 6.682], [1.471, 7.997, 8.327], [6.199, 8.6, 6.954], [1.042, 6.544, 5.803], [1.518, 5.007, 5.519], [0.704, 3.779, 6.238], [9.846, 1.209, 19.35], [8.56, 2.751, 19.812], [6.254, 6.551, 22.164], [9.754, 4.028, 21.974], [6.634, 3.499, 19.759], [8.004, 5.436, 22.456], [7.999, 9.315, 23.91], [8.498, 8.314, 17.971], [6.254, 4.027, 21.972], [6.381, 4.911, 18.498], [2.753, 6.55, 22.165], [0.802, 0.059, 20.392], [4.503, 5.436, 22.456], [1.002, 0.188, 22.442], [8.007, 6.876, 23.976], [2.424, 4.515, 18.32], [9.753, 1.307, 22.156], [2.839, 0.838, 18.722], [9.474, 1.8, 17.4], [3.722, 8.213, 19.137], [8.862, 2.387, 15.08], [4.501, 9.316, 23.914], [4.503, 6.875, 23.979], [1.208, 5.228, 20.372], [6.25, 9.279, 21.96], [4.502, 4.062, 23.925], [9.754, 6.553, 22.154], [4.501, 1.62, 23.97], [9.754, 9.282, 21.958], [6.254, 8.025, 23.546], [7.524, 1.445, 16.354], [4.646, 10.364, 20.373], [2.753, 9.276, 21.96], [9.747, 8.453, 19.78], [9.881, 4.459, 19.759], [8.164, 10.468, 20.111], [3.997, 5.33, 20.299], [1.002, 5.436, 22.455], [9.754, 8.024, 23.541], [1.004, 4.062, 23.927], [1.003, 1.619, 23.972], [0.393, 10.264, 15.604], [2.753, 8.025, 23.547], [2.752, 1.303, 22.154], [7.657, 6.146, 16.68], [2.646, 3.479, 19.974], [9.753, 2.769, 23.554], [6.253, 2.769, 23.552], [0.724, 2.72, 19.744], [3.041, 4.583, 16.382], [8.002, 4.062, 23.928], [5.583, 7.708, 15.599], [2.751, 4.026, 21.971], [7.81, 7.849, 20.287], [1.508, 8.064, 14.106], [4.501, 0.187, 22.44], [0.998, 6.875, 23.976], [6.253, 1.303, 22.158], [6.386, 6.004, 15.057], [2.707, 6.442, 19.255], [8.003, 1.62, 23.974], [2.637, 9.689, 19.888], [1.302, 7.98, 19.766], [7.963, 5.136, 20.315], [3.111, 9.347, 16.291], [1.002, 9.315, 23.912], [4.604, 8.238, 17.159], [8.003, 0.19, 22.441], [4.589, 2.685, 19.749], [3.469, 6.482, 17.297], [6.442, 9.305, 19.781], [2.753, 2.769, 23.55], [9.497, 9.128, 16.557], [9.861, 4.38, 17.716], [0.395, 6.41, 14.15], [6.395, 2.346, 12.077], [1.769, 5.63, 15.203], [6.087, 7.668, 18.543], [9.377, 3.352, 11.962], [7.123, 4.235, 14.159], [9.942, 4.636, 14.695], [4.575, 1.447, 18.193], [8.032, 10.084, 15.931], [10.201, 3.32, 16.261], [10.018, 7.593, 15.632], [5.492, 3.292, 14.272], [9.622, 6.478, 19.114], [1.49, 3.114, 16.099], [3.778, 9.841, 10.939], [9.144, 6.822, 13.115], [7.625, 6.456, 18.551], [6.562, 2.04, 18.158], [1.968, 9.62, 14.882], [4.404, 8.294, 12.884], [3.98, 2.631, 16.959], [5.436, 10.154, 17.86], [0.093, 1.144, 12.283], [8.709, 3.615, 13.611]]}, "structure_after_r2SCAN": {"cell_angstrom": [10.5, 10.5, 29.0], "elements": "O O Si O Si O O O O O Si Si O O O O O O O Si O O Si O O O O O Si O O O O Si O Si O Si O O Si O O O Si O O O Si O Si Si Si Si Si O O O O O O O O O Si Si Si Si O Si O Si Hf O O O Hf Hf O O O O O O Hf Hf O O O O O O O O O O O O O O O Hf Hf O O Hf Hf O O Hf Hf O O O Hf O O Hf Hf Hf O Hf O O O O O Hf O O Hf Hf O Hf O O O O Hf Hf O O Hf Hf Ta O Ta O O O O O O Ta O Ta O Ga O O O O Ta O Ta O O O O Ga", "tags": "00010011011110000011101100110101000001010110010010111111110011111000000011221221212122212111122122222211211112222122112211212112221121111212111211111111111111111111111111", "positions_angstrom": [[3.497, 2.172, 6.119], [4.709, 10.22, 8.446], [0.591, 2.062, 8.481], [7.382, 2.553, 9.221], [2.102, 1.363, 6.129], [1.678, 7.81, 5.021], [0.7, 1.997, 10.05], [4.032, 3.461, 12.757], [9.574, 1.588, 8.137], [8.814, 0.545, 10.311], [6.058, 3.442, 9.004], [1.388, 5.38, 10.912], [5.312, 3.986, 10.32], [1.025, 2.388, 5.464], [9.637, 4.157, 6.212], [4.038, 8.484, 5.673], [7.383, 0.137, 8.088], [5.687, 0.768, 6.279], [4.968, 7.149, 10.516], [4.738, 2.94, 11.425], [0.23, 5.804, 9.829], [10.448, 8.305, 8.754], [4.605, 0.336, 9.966], [4.692, 4.641, 15.234], [1.365, 6.654, 7.402], [8.922, 6.267, 7.832], [8.608, 7.236, 10.324], [2.375, 7.914, 9.65], [2.509, 8.99, 5.779], [9.485, 9.142, 12.004], [2.26, 10.498, 5.254], [4.003, 1.744, 10.61], [4.19, 7.248, 8.05], [8.236, 1.189, 8.956], [9.948, 6.637, 5.486], [6.011, 10.142, 7.42], [7.526, 5.428, 5.792], [3.666, 6.922, 9.597], [5.747, 3.474, 6.194], [10.096, 9.779, 17.886], [4.978, 2.168, 6.733], [1.103, 6.223, 12.282], [1.268, 3.852, 11.515], [4.911, 2.234, 8.376], [9.001, 5.64, 6.341], [6.933, 8.25, 11.986], [5.216, 6.1, 6.154], [1.629, 1.094, 7.678], [3.945, 9.761, 12.465], [0.963, 3.523, 7.841], [5.507, 7.417, 12.03], [9.666, 6.878, 9.163], [6.422, 0.742, 12.096], [0.175, 2.641, 11.435], [8.511, 7.814, 11.842], [2.869, 5.572, 10.189], [5.818, 6.144, 12.91], [5.252, 0.075, 12.962], [6.573, 4.87, 8.247], [2.074, 9.091, 7.332], [7.894, 0.547, 12.695], [6.145, 0.281, 10.551], [2.721, 10.396, 13.322], [5.873, 1.799, 14.941], [9.241, 0.23, 11.829], [6.244, 4.941, 6.64], [4.938, 7.596, 6.682], [1.471, 7.997, 8.327], [6.199, 8.6, 6.954], [1.042, 6.544, 5.803], [1.518, 5.007, 5.519], [0.704, 3.779, 6.238], [9.606, 1.139, 18.996], [8.338, 2.71, 19.405], [6.038, 6.476, 21.736], [9.538, 3.953, 21.547], [6.418, 3.458, 19.352], [7.787, 5.361, 22.029], [7.783, 9.24, 23.482], [8.143, 8.412, 17.716], [6.037, 3.952, 21.545], [6.233, 4.826, 18.02], [2.537, 6.475, 21.738], [0.584, -0.014, 19.992], [4.286, 5.362, 22.028], [0.786, 0.113, 22.014], [7.79, 6.801, 23.549], [2.299, 4.302, 18.016], [9.536, 1.232, 21.728], [2.608, 1.076, 18.626], [9.29, 1.708, 17.05], [3.495, 8.101, 18.864], [8.704, 2.33, 14.738], [4.284, 9.241, 23.486], [4.287, 6.8, 23.552], [0.978, 5.154, 19.96], [6.034, 9.204, 21.533], [4.285, 3.987, 23.498], [9.537, 6.478, 21.727], [4.285, 1.545, 23.543], [9.537, 9.207, 21.531], [6.038, 7.95, 23.119], [7.371, 1.378, 16.001], [4.438, 10.316, 19.929], [2.537, 9.202, 21.532], [9.553, 8.373, 19.429], [9.671, 4.399, 19.344], [7.95, 10.421, 19.744], [3.9, 5.285, 19.938], [0.786, 5.361, 22.027], [9.537, 7.949, 23.114], [0.788, 3.987, 23.499], [0.786, 1.544, 23.545], [0.08, 10.225, 15.266], [2.537, 7.95, 23.12], [2.536, 1.228, 21.727], [7.561, 6.217, 16.342], [2.428, 3.165, 19.584], [9.537, 2.694, 23.127], [6.036, 2.694, 23.125], [0.452, 2.636, 19.397], [2.87, 4.422, 16.099], [7.785, 3.987, 23.501], [5.286, 7.627, 15.323], [2.535, 3.951, 21.544], [7.604, 7.754, 19.959], [1.428, 8.021, 14.073], [4.285, 0.112, 22.013], [0.782, 6.8, 23.549], [6.036, 1.228, 21.731], [6.195, 5.953, 14.861], [2.518, 6.296, 18.97], [7.786, 1.545, 23.547], [2.406, 9.633, 19.467], [1.08, 7.917, 19.417], [7.747, 5.092, 19.904], [2.77, 9.381, 16.287], [0.785, 9.24, 23.485], [4.303, 8.12, 16.881], [7.786, 0.115, 22.014], [4.468, 2.635, 19.391], [3.217, 6.363, 17.012], [6.273, 9.203, 19.371], [2.536, 2.694, 23.123], [9.24, 9.076, 16.258], [9.774, 4.294, 17.329], [0.264, 6.382, 13.991], [6.164, 2.352, 12.091], [1.583, 5.506, 15.005], [5.818, 7.55, 18.22], [9.228, 3.341, 11.706], [6.971, 4.198, 14.019], [9.81, 4.576, 14.395], [4.428, 1.325, 17.881], [7.788, 10.007, 15.562], [10.077, 3.205, 15.89], [9.872, 7.522, 15.461], [5.332, 3.259, 14.05], [9.393, 6.443, 18.672], [1.358, 2.936, 15.701], [3.708, 9.831, 10.865], [9.02, 6.774, 12.976], [7.404, 6.415, 18.211], [6.368, 1.932, 17.807], [1.756, 9.641, 14.758], [4.279, 8.221, 12.761], [3.811, 2.424, 16.592], [5.206, 10.035, 17.506], [-0.015, 1.205, 12.294], [8.518, 3.637, 13.331]]}, "run_times": ["melt and quench of 2 cells with the learned potential PET-MAD, 64 runs (170 atoms): 2,412 to 5,219 s each on 4 vCPUs (AMD EPYC, Intel Xeon).", "r²SCAN relaxation, 128 runs (170 atoms): 120 to 754 s each on 16 vCPUs (AMD EPYC, Intel Xeon).", "HSE06 single point, 4 runs (170 atoms): 473 to 785 s each on 16 vCPUs (AMD EPYC, Intel Xeon)."]}